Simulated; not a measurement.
{"material": "amorphous SiO₂/largely crystalline HfO₂ with an oxide layer of 75% La and 25% Sm", "family": "dipole layers between amorphous silica and largely crystalline hafnia", "design": {"dopant": "La", "codopant": "Sm", "share": 25}, "added_cations_1e14_per_cm2": {"La": 5.44, "Sm": 1.81}, "method": "Learned potentials made this structure. NEP89 quenched the two films, and PET-MAD relaxed them, and then, with every mass set to 25 u, melted the middle of the stack at 5000 K, held it at 3200 K for 4.5 ps, cooled it to 1400 K in 9 ps and then to 100 K, and relaxed it. r²SCAN in our DFT code at 500 eV (PAW, Γ point, dipole correction) then relaxed it for up to 12 steps, towards 0.12 eV/Å. Atoms tagged 0 stayed where the potentials put them, and those tagged 2 moved as one body. The undoped stacks' and crystalline oxides' values were calculated beforehand in our DFT code, with the same PAW files. A threshold shift is the vacuum step of a blank, which is the same stack with a layer of HfO₂, less this stack's. The learned potential is poor for open 4f shells, so it melted Y in place of Sm, and only the DFT relaxation tells the two apart. There Sm is trivalent, with its 4f electrons held in the core, so their levels are left out of the gap.", "check_against_measurements": "This method missed its check: for six elements, differences between mean shifts were 0.32 V off, where 0.25 was allowed and predicting no change gives 0.44. That supports a large change's direction, and not its size. The other quantities are unchecked. No measured shift was compared for Sm.", "limits": "There is no silicon channel, gate metal or fixed charge, and the layer was put at the interface by hand. The potentials have no explicit long-range electrostatics. PET-MAD's energies favour large dipoles more than r²SCAN's do, so it probably exaggerates differences between layers. The slab's free faces can set its gap. The melt's height is fixed by an assumed volume for each oxide, which the added thickness mostly repeats.", "note": "This is one small glass. Its step scatters from glass to glass by 0.6 to 1.2 V, depending on the layer, so only the mean of many is a prediction. A state's shares are as our DFT code divides it among the atoms, and another division would give other shares.", "caution": "Some of these results are doubtful; see the notes after them.", "zero_of_the_shifts": "The blank only adds HfO₂ to HfO₂, which should shift nothing, yet its vacuum step lies 0.26 ± 0.05 V from that of the stack with no layer, for an unknown cause. So the zero of these shifts is unsure by about that much, and those from the blank were mostly more negative than the measured ones.", "threshold_shift_of_all_cells_V": {"mean": -0.629, "standard_error": 0.072, "cells": 127, "mean_from_the_stack_with_no_layer": -0.373}, "r2SCAN": {"vacuum_step_hafnia_less_silica_eV": -0.731, "slab_gap_eV": 4.173, "highest_filled_state_shares": {"Si": 0.0, "O": 0.95, "Hf": 0.04, "La": 0.0, "Sm": 0.0}, "lowest_empty_state_shares": {"Si": 0.06, "O": 0.55, "Hf": 0.11, "La": 0.24, "Sm": 0.04}, "threshold_shift_V": -0.661, "largest_force_left_eV_per_angstrom": 0.222, "dopants": {"La": {"effective_coordination_number": 5.12, "oxygen_bond_angstrom": 2.414, "share_of_its_oxygens_on_Si": 0.54, "share_of_its_oxygens_on_Hf": 0.38}, "Sm": {"effective_coordination_number": 5.57, "oxygen_bond_angstrom": 2.287, "share_of_its_oxygens_on_Si": 0.1, "share_of_its_oxygens_on_Hf": 0.7}}, "Si_O_Si_bridges": 43, "oxygens_on_one_Si": 10, "O_O_bonds": 0}, "structure_from_the_learned_potentials": {"cell_angstrom": [10.5, 10.5, 29.0], "elements": "Si O O O O O O O O O Si Si O Si O O O O O Si O O Si Si Si O O Si O O O O O Si Si Si Si O O O Si O Si O O Si O Si O O O O O O O Si Si O O Si O Si Si O O Si O O O O O Si Hf Hf O Hf Hf O O O Hf O Hf O O O O O O O O O O O Hf Hf O O O O O O O O O O O Hf O O O Hf O Hf Hf O Hf O O Hf O Hf Hf O O Hf O O Hf O O Hf Hf O Hf O O O Hf O Hf O O Hf La O O Sm O O O O La O O O Sm La La O O La O La", "tags": "01001000000011111010000110011010001111010101011010101011001001100001111011121212221222222221112211222112122112121211121212221112211121211112122111111111111111111111", "positions_angstrom": [[1.001, 0.464, 6.026], [0.66, 9.081, 9.778], [0.733, 9.462, 5.399], [10.414, 1.648, 5.684], [2.653, 8.768, 11.481], [9.079, 9.995, 8.363], [3.467, 5.588, 7.238], [7.79, 6.24, 5.038], [2.524, 7.428, 5.412], [0.857, 7.606, 7.35], [3.625, 1.691, 6.489], [9.263, 5.832, 5.62], [7.714, 0.532, 11.949], [4.126, 9.466, 11.449], [8.624, 9.304, 18.362], [7.26, 3.044, 12.672], [9.555, 5.094, 11.804], [1.061, 4.887, 7.587], [0.239, 10.126, 12.098], [0.24, 6.236, 7.98], [2.949, 3.075, 6.976], [9.174, 3.035, 7.717], [0.988, 7.881, 5.748], [8.958, 5.718, 10.481], [4.263, 3.47, 10.278], [4.939, 6.402, 5.089], [7.831, 2.153, 5.66], [0.35, 1.198, 11.592], [10.224, 6.335, 9.548], [4.55, 7.909, 7.17], [4.968, 2.194, 9.56], [6.599, 3.22, 7.717], [0.977, 0.293, 7.631], [2.572, 4.368, 7.85], [8.056, 2.086, 11.649], [0.105, 10.354, 8.915], [3.545, 5.857, 15.024], [7.396, 9.009, 10.205], [10.41, 6.859, 5.028], [5.394, 8.386, 11.773], [3.802, 6.824, 6.205], [7.898, 2.403, 10.027], [9.294, 2.764, 6.094], [8.09, 4.841, 9.413], [5.089, 1.95, 5.822], [6.466, 7.733, 10.676], [2.991, 4.021, 9.386], [7.906, 3.385, 8.694], [3.809, 2.756, 11.701], [3.947, 0.714, 7.723], [4.024, 0.178, 12.533], [9.305, 6.053, 7.244], [0.272, 1.104, 9.968], [6.349, 5.993, 7.2], [5.192, 4.618, 10.856], [3.273, 1.633, 12.75], [7.565, 9.588, 8.693], [6.233, 4.165, 5.263], [0.257, 7.651, 12.14], [6.339, 5.727, 5.593], [6.504, 0.295, 8.468], [4.995, 0.709, 8.944], [1.012, 8.801, 11.358], [2.498, 0.951, 5.578], [7.126, 8.416, 7.674], [6.422, 2.822, 6.13], [9.533, 4.225, 5.368], [3.121, 7.406, 15.228], [5.602, 7.159, 9.469], [3.601, 2.22, 14.194], [4.468, 10.086, 10.0], [5.906, 7.376, 7.905], [1.812, 2.687, 19.8], [8.77, 2.812, 19.83], [1.702, 1.629, 12.347], [8.786, 6.978, 23.544], [5.246, 7.968, 19.785], [1.783, 8.232, 21.959], [3.606, 9.395, 20.206], [1.786, 0.258, 22.154], [3.535, 9.644, 22.443], [5.285, 8.232, 21.961], [6.852, 5.687, 17.861], [0.038, 5.828, 23.967], [3.535, 3.021, 23.914], [8.786, 5.506, 22.157], [0.035, 8.268, 23.916], [5.284, 2.982, 21.958], [7.031, 3.02, 23.913], [7.035, 8.27, 23.919], [3.537, 0.581, 23.968], [7.597, 9.129, 14.735], [5.253, 4.285, 18.381], [5.461, 9.354, 18.274], [3.536, 4.393, 22.443], [0.035, 9.643, 22.445], [8.636, 1.352, 18.13], [9.675, 2.16, 12.088], [0.036, 3.02, 23.912], [7.034, 0.581, 23.972], [1.786, 2.983, 21.958], [3.484, 9.87, 16.544], [1.678, 6.73, 18.125], [3.536, 5.83, 23.97], [5.086, 5.983, 14.528], [8.784, 8.232, 21.961], [5.287, 0.257, 22.153], [10.492, 0.098, 18.504], [3.482, 6.836, 20.049], [5.284, 5.507, 22.154], [9.213, 3.936, 18.168], [7.035, 9.643, 22.447], [7.056, 1.59, 20.198], [1.787, 6.978, 23.541], [5.338, 2.848, 19.804], [0.037, 6.829, 20.161], [7.012, 0.19, 18.813], [8.784, 0.256, 22.158], [6.969, 6.85, 19.726], [5.286, 1.728, 23.541], [7.014, 9.34, 20.358], [8.785, 1.728, 23.543], [5.285, 6.978, 23.543], [7.034, 5.831, 23.967], [3.501, 4.144, 20.263], [3.613, 0.123, 18.449], [9.0, 6.596, 18.136], [0.036, 0.581, 23.968], [1.786, 1.73, 23.541], [0.038, 4.156, 20.333], [10.449, 9.378, 20.242], [1.764, 7.972, 19.9], [7.034, 4.394, 22.443], [1.752, 9.388, 18.477], [0.036, 4.394, 22.442], [0.164, 3.739, 15.342], [7.123, 4.079, 20.238], [7.235, 4.42, 16.344], [8.735, 7.906, 19.856], [1.788, 5.508, 22.151], [0.076, 5.397, 18.702], [3.531, 8.271, 23.913], [8.784, 2.982, 21.959], [3.513, 5.391, 18.543], [8.672, 2.906, 16.124], [10.465, 9.928, 16.567], [4.952, 6.787, 17.996], [8.882, 8.238, 16.318], [2.629, 5.021, 13.973], [0.037, 1.629, 19.921], [3.542, 1.643, 19.934], [1.812, 1.407, 18.014], [0.359, 5.65, 13.643], [5.387, 1.376, 18.236], [7.696, 6.778, 11.188], [3.383, 5.003, 16.422], [1.673, 8.49, 16.423], [2.165, 3.0, 15.994], [5.379, 4.164, 13.103], [6.999, 7.187, 16.586], [0.014, 7.288, 15.263], [5.287, 8.39, 15.822], [1.756, 4.102, 18.294], [8.482, 9.141, 12.73]]}, "structure_after_r2SCAN": {"cell_angstrom": [10.5, 10.5, 29.0], "elements": "Si O O O O O O O O O Si Si O Si O O O O O Si O O Si Si Si O O Si O O O O O Si Si Si Si O O O Si O Si O O Si O Si O O O O O O O Si Si O O Si O Si Si O O Si O O O O O Si Hf Hf O Hf Hf O O O Hf O Hf O O O O O O O O O O O Hf Hf O O O O O O O O O O O Hf O O O Hf O Hf Hf O Hf O O Hf O Hf Hf O O Hf O O Hf O O Hf Hf O Hf O O O Hf O Hf O O Hf La O O Sm O O O O La O O O Sm La La O O La O La", "tags": "01001000000011111010000110011010001111010101011010101011001001100001111011121212221222222221112211222112122112121211121212221112211121211112122111111111111111111111", "positions_angstrom": [[1.001, 0.464, 6.026], [0.705, 9.076, 9.662], [0.733, 9.462, 5.399], [10.414, 1.648, 5.684], [2.682, 8.671, 11.351], [9.079, 9.995, 8.363], [3.467, 5.588, 7.238], [7.79, 6.24, 5.038], [2.524, 7.428, 5.412], [0.857, 7.606, 7.35], [3.625, 1.691, 6.489], [9.263, 5.832, 5.62], [7.946, 0.484, 11.758], [4.13, 9.395, 11.38], [8.277, 9.356, 17.798], [7.432, 2.856, 12.85], [9.401, 4.874, 11.591], [1.061, 4.887, 7.587], [0.364, 10.033, 12.058], [0.24, 6.236, 7.98], [2.949, 3.075, 6.976], [9.174, 3.035, 7.717], [0.988, 7.881, 5.748], [8.873, 5.695, 10.357], [4.299, 3.447, 10.272], [4.939, 6.402, 5.089], [7.831, 2.153, 5.66], [0.44, 1.131, 11.63], [10.179, 6.321, 9.516], [4.55, 7.909, 7.17], [5.021, 2.226, 9.477], [6.599, 3.22, 7.717], [0.977, 0.293, 7.631], [2.572, 4.368, 7.85], [8.202, 2.062, 11.66], [0.107, 10.371, 8.905], [3.145, 5.768, 14.37], [7.349, 8.967, 10.181], [10.41, 6.859, 5.028], [5.354, 8.311, 11.728], [3.802, 6.824, 6.205], [7.972, 2.496, 10.077], [9.294, 2.764, 6.094], [7.98, 4.901, 9.269], [5.089, 1.95, 5.822], [6.437, 7.678, 10.651], [3.034, 4.042, 9.382], [7.906, 3.385, 8.694], [3.818, 2.57, 11.579], [3.947, 0.714, 7.723], [4.028, 0.03, 12.543], [9.305, 6.053, 7.244], [0.334, 1.082, 9.998], [6.349, 5.993, 7.2], [5.25, 4.521, 10.938], [3.365, 1.529, 12.715], [7.565, 9.588, 8.693], [6.233, 4.165, 5.263], [0.218, 7.55, 11.802], [6.339, 5.727, 5.593], [6.504, 0.295, 8.468], [5.006, 0.726, 8.93], [1.057, 8.738, 11.21], [2.498, 0.951, 5.578], [7.126, 8.416, 7.674], [6.422, 2.822, 6.13], [9.533, 4.225, 5.368], [2.457, 7.225, 14.379], [5.577, 7.106, 9.449], [3.799, 2.168, 14.109], [4.482, 10.111, 9.991], [5.906, 7.376, 7.905], [1.42, 2.642, 19.12], [8.318, 2.804, 19.125], [1.749, 1.533, 12.502], [8.378, 6.902, 22.842], [4.876, 7.896, 19.068], [1.375, 8.156, 21.257], [3.221, 9.326, 19.474], [1.378, 0.182, 21.452], [3.127, 9.568, 21.741], [4.877, 8.156, 21.259], [6.488, 5.494, 17.162], [-0.37, 5.752, 23.265], [3.127, 2.945, 23.212], [8.378, 5.43, 21.455], [-0.372, 8.192, 23.214], [4.876, 2.906, 21.256], [6.623, 2.944, 23.211], [6.627, 8.194, 23.217], [3.129, 0.505, 23.266], [7.048, 9.14, 14.238], [4.856, 4.198, 17.682], [5.107, 9.292, 17.548], [3.128, 4.317, 21.741], [-0.372, 9.567, 21.743], [8.199, 1.384, 17.44], [9.811, 2.14, 12.136], [-0.372, 2.944, 23.21], [6.626, 0.505, 23.27], [1.378, 2.907, 21.256], [3.113, 9.823, 15.838], [1.255, 6.703, 17.42], [3.128, 5.754, 23.268], [4.688, 6.052, 13.996], [8.377, 8.156, 21.259], [4.879, 0.181, 21.451], [10.1, 0.097, 17.85], [3.072, 6.79, 19.37], [4.876, 5.431, 21.452], [8.536, 4.077, 17.506], [6.627, 9.567, 21.745], [6.642, 1.538, 19.536], [1.379, 6.902, 22.839], [4.908, 2.776, 19.126], [-0.349, 6.753, 19.49], [6.606, 0.163, 18.146], [8.376, 0.18, 21.456], [6.61, 6.779, 18.988], [4.878, 1.652, 22.839], [6.588, 9.268, 19.662], [8.377, 1.652, 22.841], [4.877, 6.902, 22.841], [6.626, 5.755, 23.265], [3.106, 4.073, 19.569], [3.235, 0.064, 17.764], [8.668, 6.643, 17.449], [-0.372, 0.505, 23.266], [1.379, 1.654, 22.839], [-0.404, 4.096, 19.608], [10.093, 9.314, 19.573], [1.36, 7.93, 19.186], [6.626, 4.318, 21.741], [1.329, 9.377, 17.776], [-0.372, 4.318, 21.74], [-0.172, 3.873, 14.971], [6.675, 4.028, 19.568], [6.694, 4.247, 15.477], [8.35, 7.847, 19.197], [1.38, 5.432, 21.449], [-0.339, 5.357, 18.009], [3.124, 8.195, 23.211], [8.377, 2.906, 21.257], [3.123, 5.366, 17.883], [8.344, 2.808, 15.375], [10.013, 10.12, 15.878], [4.584, 6.702, 17.346], [8.373, 8.26, 15.8], [2.395, 4.708, 13.4], [-0.384, 1.615, 19.206], [3.129, 1.565, 19.269], [1.46, 1.388, 17.34], [0.206, 5.657, 13.259], [4.969, 1.322, 17.578], [7.703, 6.755, 11.127], [3.002, 4.996, 15.81], [1.227, 8.593, 15.637], [1.855, 2.943, 15.416], [5.418, 3.985, 13.232], [6.582, 6.96, 15.872], [-0.602, 7.586, 14.376], [4.921, 8.309, 15.076], [1.348, 4.066, 17.638], [8.561, 9.024, 12.562]]}, "notes_on_the_results": {"known_limit": "Where our DFT code holds a lanthanide's 4f shell in the core, it uses pslibrary's PAW files with an added f projector. That projector was set by agreement with VASP, so a repeat in VASP isn't wholly independent. "}, "run_times": ["melt and quench of 2 cells with the learned potential PET-MAD, 64 runs (164 atoms): 2,258 to 6,462 s each on 4 vCPUs (AMD EPYC, Intel Xeon).", "r²SCAN relaxation in our DFT code, 128 runs (164 atoms): 135 to 974 s each on 16 vCPUs (AMD EPYC, Intel Xeon).", "HSE06 single point in our DFT code, 4 runs (164 atoms): 419 to 680 s each on 16 vCPUs (AMD EPYC, Intel Xeon)."]}